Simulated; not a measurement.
{"formula": "La2RuIrGe4", "space_group": "Amm2", "property": "Mössbauer parameters", "of": {"nucleus": "193Ir"}, "method": {"name": "r²SCAN", "program": "dft", "known_error": "These runs use's own PAW data, which differ from the ground state's."}, "notes": ["Spin–orbit coupling is left out, which can move the gradients at and beside Ir. In our tests it moved some heavy elements' by next to nothing, and Bi's in Bi₂Se₃ by over half."], "structure": {"cell": {"a": 4.368, "b": 4.409, "c": 17.319}, "sites": [["La", "2a", 0, 0, 0], ["La", "2b", 0.5, 0, 0.2179], ["Ru", "2a", 0, 0, 0.7889], ["Ir", "2b", 0.5, 0, 0.4291], ["Ge", "2a", 0, 0, 0.3575], ["Ge", "2a", 0, 0, 0.6507], ["Ge", "2b", 0.5, 0, 0.5681], ["Ge", "2b", 0.5, 0, 0.8579]], "relaxed_in": "r²SCAN", "starting_structure": "a calculated one from the Open Quantum Materials Database"}, "values": {"sites": {"Ir": {"isomer_shift_mm_per_s": 0.47, "quadrupole_splitting_mm_per_s": -0.73, "Vzz_1e21_V_per_m2": -4.73, "asymmetry": 0.06, "Vzz_axis": "along c (towards a neighbouring Ge)"}}}, "ground_state": {"method": "r²SCAN", "program": "dft", "energy_above_hull_meV_per_atom": 38, "magnetic_order": "none"}, "notes_on_the_results": {"notes": ["The parameters are for atoms at rest. Velocities are for the γ ray of 73 keV. The splitting has the sign of eQVzz, for the ground level's tabulated quadrupole moment Q of +751 mb (Stone, IAEA, INDC(NDS)-0833, 2021).", "By Löwdin's projections in the DFT code, Ir's d orbitals hold 8.09 electrons, and dxy + dx²−y² − (dxz + dyz)/2 − dz² is −0.04, with z along the axis of Vzz. These counts move charge from anions to cations, so they compare only between sites with like neighbours, and to about 0.03 electron. A positive imbalance makes Vzz more positive, but uneven p orbitals, which aren't counted, often outweigh it.", "The isomer shift is against Ir metal, from the density at the nucleus by a straight line that is fitted to the measured shifts of 7 sites. So few sites make the known error itself unsure, and five of them are complex ions, which we calculated in salts of our own choice."]}, "run_times": {"this_property": ["r²SCAN single point with electric field gradients (8 atoms, 2,560 k-points): 3.1 min on 4 vCPUs (Intel Xeon).", "r²SCAN single point with electric field gradients on a coarser k-mesh as a check (8 atoms, 1,188 k-points): 56 s on 4 vCPUs (Intel Xeon).", "r²SCAN single point (8 atoms, 512 k-points): 50 s on 4 vCPUs (AMD EPYC).", "Together these used 20 vCPU-minutes."]}}